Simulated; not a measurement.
{"formula": "La5InSn3", "space_group": "P6_3/mcm", "property": "plasma frequency and Fermi velocity", "method": {"name": "r²SCAN", "program": "The DFT code and BoltzTraP2 26.3.1", "known_error": "In our tests on 28 metals, its plasma frequencies missed the measured ones by 13% in the median and were mostly too high, most of all in the magnets Fe and FeSn, at 1.7 and 2.6 times the measured."}, "notes": ["BoltzTraP2 interpolated the bands from 210 irreducible k-points. The sums over the Fermi surface are at 300 K, without spin–orbit coupling. The plasma frequency is Drude's, unscreened. All electrons are taken to have one mean free path λ, which isn't calculated. Correlations that make electrons heavier are left out.", "These are the figures of the magnetic order that is given, and can change much with that order.", "The remaining notes are on the crystal's structure and ground state.", "r²SCAN can give a metal moments that are too large, or that the real one lacks, and can choose the wrong order."], "structure": {"cell": {"a": 9.848, "c": 6.896}, "sites": [["La", "4d", "1/3", "2/3", 0], ["La", "6g", 0.2834, 0, 0.25], ["In", "2b", 0, 0, 0], ["Sn", "6g", 0.6287, 0, 0.25]], "relaxed_in": "r²SCAN", "starting_structure": "a calculated one from the Alexandria database"}, "values": {"plasma_frequency_eV": 2.19, "rms_fermi_velocity_1e5_m_per_s": 2.68, "resistivity_times_mean_free_path_1e-16_ohm_m2": 31.4, "lowest_plasma_frequency_eV": 1.54, "highest_plasma_frequency_eV": 3.11, "resistivity_times_mean_free_path_along_best_axis_1e-16_ohm_m2": 16.8, "resistivity_times_mean_free_path_along_worst_axis_1e-16_ohm_m2": 55.6, "spin_polarisation_of_current_percent": 5}, "ground_state": {"method": "r²SCAN", "program": "dft", "energy_above_hull_meV_per_atom": 77, "magnetic_order": "ferromagnetic"}, "notes_on_the_results": {"notes": ["The plasma frequency is 1.54 eV in the ab plane and 3.11 along c, with a root mean square of 2.19.", "The resistivity times λ is 55.6 × 10⁻¹⁶ Ω m² in the ab plane and 16.8 along c, with a harmonic mean of 31.4.", "The mean plasma frequency is 1.58 eV for the majority spin and 1.51 eV for the minority spin, which add in squares. In these sums the two spins have 0.62 and 0.21 states per eV and atom, with root-mean-square velocities of 2.23 and 3.70 × 10⁵ m/s. With one relaxation time, the current's spin polarisation is 5%, in favour of the majority spin."]}, "run_times": {"this_property": ["r²SCAN single point with band energies, 7 runs (18 atoms, 252 k-points, spin-polarised): from 68 s (bands at 20 k-points) to 6.9 min (bands at 320 k-points) on 16 vCPUs (Intel Xeon), summing to 26 min.", "BoltzTraP2, band interpolation and Boltzmann transport, 4 runs (18 atoms): from 3 s (23 bands, 20 irreducible k-points) to 6 s (24 bands, 210 irreducible k-points) on 4 vCPUs (AMD EPYC), summing to 20 s.", "Together these used 6.8 vCPU-hours."]}}